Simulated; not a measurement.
{"formula": "Sr9Ni7O21", "space_group": "P1", "property": "spontaneous polarisation and its reversal", "method": {"name": "r²SCAN+U (U = 2.4 eV on Ni), by the Berry phase along a path from a relaxed non-polar structure, at 0 K", "program": "The DFT code, with our own scripts for that structure, the path, the branch and the barrier", "known_error": "In our tests on 22 ferroelectric phases, the polarisation at 0 K was typically 28% from the one measured at finite temperature and usually too high, by half or more in all five with barriers under 5 meV per atom. At worst it was 6.6 times the measured one in SrBi₂Ta₂O₉ and 3.5 times in Sn₂P₂S₆, or 1.9 and 2.3 times other published values, which we took up only after seeing those misses. No measurement tests the barrier or the field."}, "notes": ["The polarisation is the change from the reference, a non-polar structure halfway to the reversed crystal, on the one branch that the Berry phase follows over 7 points of a path from there to the crystal, which are interpolated and not relaxed. It is the charge that this route carries, and one that moves other atoms, or turns whole molecules, can give another size or the opposite sign.", "The components add as vectors along the cell's oblique axes, and so aren't projections.", "The shifts of the crystal's sites run from the reference to the crystal, and are measured from the mean of the O atoms.", "References were sought only in the crystal's primitive cell. An antipolar order that needs a larger cell wasn't tried, and could lie far lower, even below the crystal.", "The remaining notes are on the crystal's structure and ground state.", "In our tests on oxides of divalent Mn or Ni, the gap in r²SCAN with a U was mostly too narrow, by up to 1.8 eV.", "r²SCAN+U can choose the wrong magnetic order, or give one to a crystal that really has none."], "caution": "Some of these results are doubtful; see the notes after them.", "structure": {"cell": {"a": 9.481, "b": 9.503, "c": 13.085, "alpha": 89.96, "beta": 111.18, "gamma": 119.89}, "sites": [["Sr", "1a", 0, 0, 0], ["Sr", "1a", 0.0056, 0.1782, 0.5025], ["Sr", "1a", 0.1083, 0.5365, 0.6677], ["Sr", "1a", 0.1092, 0.7479, 0.1675], ["Sr", "1a", 0.197, 0.1197, 0.3321], ["Sr", "1a", 0.1989, 0.2615, 0.8356], ["Sr", "1a", 0.3198, 0.8234, 0.5015], ["Sr", "1a", 0.3278, 0.6719, 0.9977], ["Sr", "1a", 0.4556, 0.39, 0.1615], ["Sr", "1a", 0.4612, 0.2507, 0.6655], ["Sr", "1a", 0.5412, 0.9685, 0.8352], ["Sr", "1a", 0.5463, 0.7574, 0.3351], ["Sr", "1a", 0.6485, 0.3316, 0.0007], ["Sr", "1a", 0.6603, 0.5032, 0.4996], ["Sr", "1a", 0.7395, 0.8879, 0.6621], ["Sr", "1a", 0.7476, 0.0412, 0.1693], ["Sr", "1a", 0.9075, 0.4698, 0.3382], ["Sr", "1a", 0.9141, 0.612, 0.8364], ["Ni", "1a", 0.1065, 0.3922, 0.1749], ["Ni", "1a", 0.1061, 0.9525, 0.6757], ["Ni", "1a", 0.2543, 0.9578, 0.8947], ["Ni", "1a", 0.2621, 0.4695, 0.3977], ["Ni", "1a", 0.3931, 0.5286, 0.6068], ["Ni", "1a", 0.3937, 0.037, 0.1035], ["Ni", "1a", 0.5416, 0.1087, 0.326], ["Ni", "1a", 0.6065, 0.6743, 0.8258], ["Ni", "1a", 0.6832, 0.6778, 0.0451], ["Ni", "1a", 0.6866, 0.1793, 0.5448], ["Ni", "1a", 0.823, 0.2481, 0.7506], ["Ni", "1a", 0.8302, 0.7595, 0.2507], ["Ni", "1a", 0.9581, 0.3166, 0.9564], ["Ni", "1a", 0.9653, 0.813, 0.4564], ["O", "1a", 0.0175, 0.6685, 0.5237], ["O", "1a", 0.0326, 0.9223, 0.7966], ["O", "1a", 0.0491, 0.5156, 0.0454], ["O", "1a", 0.0414, 0.2816, 0.3049], ["O", "1a", 0.0497, 0.4208, 0.8486], ["O", "1a", 0.054, 0.8039, 0.3474], ["O", "1a", 0.1529, 0.3144, 0.0492], ["O", "1a", 0.1747, 0.8496, 1.0006], ["O", "1a", 0.176, 0.9959, 0.5552], ["O", "1a", 0.1801, 0.4997, 0.5019], ["O", "1a", 0.2, 0.5993, 0.3079], ["O", "1a", 0.2132, 0.7666, 0.8187], ["O", "1a", 0.2767, 0.3802, 0.6828], ["O", "1a", 0.2947, 0.067, 0.194], ["O", "1a", 0.3185, 0.1453, 0.9959], ["O", "1a", 0.3325, 0.3525, 0.5005], ["O", "1a", 0.3386, 0.0861, 0.7969], ["O", "1a", 0.3592, 0.4404, 0.305], ["O", "1a", 0.4541, 0.715, 0.7037], ["O", "1a", 0.4581, 0.9119, 0.1981], ["O", "1a", 0.4725, 0.4816, 0.9769], ["O", "1a", 0.4896, 0.1804, 0.454], ["O", "1a", 0.4764, 1.0029, 1.0007], ["O", "1a", 0.4808, 0.6515, 0.5038], ["O", "1a", 0.5955, 0.0737, 0.6531], ["O", "1a", 0.6067, 0.7147, 0.154], ["O", "1a", 0.6096, 0.7882, 0.9456], ["O", "1a", 0.5969, 0.981, 0.4572], ["O", "1a", 0.6129, 0.2279, 0.1939], ["O", "1a", 0.6188, 0.573, 0.7057], ["O", "1a", 0.7445, 0.3012, 0.848], ["O", "1a", 0.7459, 0.6308, 0.3467], ["O", "1a", 0.7792, 0.3792, 0.6525], ["O", "1a", 0.7715, 0.651, 0.9476], ["O", "1a", 0.7909, 0.2811, 0.4516], ["O", "1a", 0.7801, 0.58, 0.1544], ["O", "1a", 0.8497, 0.212, 0.0466], ["O", "1a", 0.8677, 0.1184, 0.8487], ["O", "1a", 0.8763, 0.8345, 0.5547], ["O", "1a", 0.8825, 0.9357, 0.3511], ["O", "1a", 0.8994, 0.1957, 0.6527], ["O", "1a", 0.9078, 0.8828, 0.1503]], "relaxed_in": "r²SCAN+U (U = 2.4 eV on Ni)", "starting_structure": "a calculated one from the Materials Project"}, "values": {"spontaneous_polarisation_μC_per_cm2": 5.3, "switching_barrier_upper_bound_meV_per_atom": null, "polar_well_depth_upper_bound_meV_per_atom": null, "ideal_switching_field_upper_bound_MV_per_cm": null, "its_components_along_the_axes_μC_per_cm2": {"a": 3.2, "b": 6.0, "c": -0.1}, "quanta_between_branches_μC_per_cm2": {"a": 16.3, "b": 16.4, "c": 22.6}, "shifts_along_the_polarisation_Å": {"Sr1": 0.03, "Sr2": 0.06, "Sr3": -0.03, "Sr4": 0.03, "Sr5": 0.07, "Sr6": 0.09, "Sr7": 0.05, "Sr8": -0.05, "Sr9": 0.06, "Sr10": 0.05, "Sr11": 0.1, "Sr12": 0.05, "Sr13": 0.05, "Sr14": 0.04, "Sr15": 0.06, "Sr16": 0.06, "Sr17": 0.05, "Sr18": -0.01, "Ni1": 0.01, "Ni2": 0.01, "Ni3": -0.02, "Ni4": 0.09, "Ni5": -0.06, "Ni6": 0.0, "Ni7": 0.03, "Ni8": 1.07, "Ni9": -0.1, "Ni10": 0.03, "Ni11": 0.0, "Ni12": 0.09, "Ni13": -0.03, "Ni14": 0.06, "O1": 0.05, "O2": 0.0, "O3": -0.03, "O4": 0.09, "O5": -0.01, "O6": 0.08, "O7": -0.06, "O8": -0.02, "O9": 0.03, "O10": 0.08, "O11": 0.09, "O12": -0.01, "O13": -0.19, "O14": 0.02, "O15": -0.03, "O16": 0.06, "O17": 0.01, "O18": 0.08, "O19": -0.17, "O20": 0.02, "O21": -0.27, "O22": 0.04, "O23": -0.03, "O24": 0.05, "O25": 0.0, "O26": 0.1, "O27": -0.28, "O28": 0.04, "O29": 0.03, "O30": -0.01, "O31": 0.0, "O32": 0.08, "O33": 0.02, "O34": -0.12, "O35": 0.05, "O36": 0.07, "O37": -0.06, "O38": 0.0, "O39": 0.03, "O40": 0.08, "O41": 0.01, "O42": 0.08}, "reference_band_gap_eV": 1.29, "reference_energy_above_the_crystal_meV_per_atom": null, "reference_structure": {"space_group": "P-1", "cell": {"a": 9.477, "b": 9.488, "c": 13.058, "alpha": 69.01, "beta": 69.23, "gamma": 60.34}, "sites": [["Sr", "2i", 0.0063, 0.3642, 0.9151], ["Sr", "2i", 0.0825, 0.7515, 0.7494], ["Sr", "2i", 0.1417, 0.4956, 0.5881], ["Sr", "2i", 0.2245, 0.8658, 0.4141], ["Sr", "2i", 0.2484, 0.5779, 0.2488], ["Sr", "2i", 0.2864, 0.9966, 0.0829], ["Sr", "2i", 0.3652, 0.7158, 0.9129], ["Sr", "2i", 0.4236, 0.07, 0.7475], ["Sr", "2i", 0.4942, 0.7924, 0.582], ["Ni", "1a", 0, 0, 0], ["Ni", "1h", 0.5, 0.5, 0.5], ["Ni", "2i", 0.0756, 0.2033, 0.5755], ["Ni", "2i", 0.0777, 0.0581, 0.7944], ["Ni", "2i", 0.2174, 0.2117, 0.3563], ["Ni", "2i", 0.2785, 0.2888, 0.1473], ["Ni", "2i", 0.3594, 0.3568, 0.9252], ["Ni", "2i", 0.4349, 0.4279, 0.7059], ["O", "2i", 0.0322, 0.1744, 0.4539], ["O", "2i", 0.0345, 0.917, 0.3049], ["O", "2i", 0.0422, 0.8734, 0.9037], ["O", "2i", 0.0944, 0.4016, 0.2533], ["O", "2i", 0.1033, 0.2438, 0.6971], ["O", "2i", 0.1247, 0.8223, 0.1006], ["O", "2i", 0.1518, 0.3168, 0.055], ["O", "2i", 0.1752, 0.3364, 0.4558], ["O", "2i", 0.1781, 0.0458, 0.9037], ["O", "2i", 0.237, 0.4284, 0.7946], ["O", "2i", 0.2442, 0.104, 0.2502], ["O", "2i", 0.2721, 0.9147, 0.7266], ["O", "2i", 0.3096, 0.4772, 0.0558], ["O", "2i", 0.3269, 0.6293, 0.5982], ["O", "2i", 0.3681, 0.0197, 0.4311], ["O", "2i", 0.3686, 0.5532, 0.402], ["O", "2i", 0.3916, 0.2586, 0.2513], ["O", "2i", 0.4383, 0.5266, 0.8009], ["O", "2i", 0.4476, 0.3259, 0.5973], ["O", "2i", 0.457, 0.7714, 0.2064], ["O", "2i", 0.469, 0.1605, 0.0551]]}}, "ground_state": {"method": "r²SCAN+U", "program": "dft", "energy_above_hull_meV_per_atom": 10, "magnetic_order": "ferromagnetic", "kind_of_order_is_decided_in_this_method": false}, "notes_on_the_results": {"notes": ["Those differ slightly, which adds to the error of any difference between the runs, and can by itself fail a check.", "Relaxed with its symmetry held, the reference came out 0.2 meV per atom below the crystal. It is given with its own axes, origin and order of sites.", "The barrier to reversal came out as 13.3 meV per atom, which is the rise out of the reference, since that lies lower. The crystal needs only 13.1 meV per atom, or less, to fall into it, over a hump at 40% of the way. The points between the two are interpolated and not relaxed, and another route could be easier.", "The ideal field, which is too unsure to be given as a value, came out as at most 124 MV/cm, from the path's steepest slope of the energy against the polarisation, with the whole crystal turning over at once. Real crystals switch at far lower fields, by moving the walls between domains, if they don't break down first.", "The path has a gap at every point that was calculated.", "With a U this crystal's electrons have several states, which weren't searched again in the reference. That could therefore lie lower, so its energy, the barrier, the well's depth and the field aren't given as values. Where a reference slides back into the crystal, it is relaxed again from a symmetric filling of the orbitals, which can leave it tens of meV per atom too high.", "The remaining notes are on the crystal's structure and ground state.", "Started from a learned potential's guess instead, DFT relaxes the crystal into another form, with space group P1 and 12.56 Å³ per atom, which is 8 meV per atom lower, and which the energy above the hull doesn't count.", "The magnetic order is undecided, since the lowest states are too close to rank with confidence."]}, "run_times": {"this_property": ["r²SCAN+U relaxation (74 atoms, 12 k-points, spin-polarised, 12 steps): 9.3 min on 16 vCPUs (Intel Xeon).", "r²SCAN+U single point (74 atoms, 48 k-points, spin-polarised): 12 min on 16 vCPUs (Intel Xeon).", "r²SCAN+U single point with band energies, 2 runs (74 atoms, 48 k-points, spin-polarised): 16 min (bands at 23 k-points) and 17 min (bands at 68 k-points) on 16 vCPUs (Intel Xeon).", "r²SCAN+U single point with Berry-phase polarisation, 6 runs (74 atoms, 18 k-points, spin-polarised): 2.3 to 7.6 min each on 16 vCPUs, summing to 32 min.", "r²SCAN+U single point with Berry-phase polarisation (74 atoms, 18 k-points, spin-polarised): 44 min on 16 vCPUs (Intel Xeon).", "Together these used 35 vCPU-hours."]}}